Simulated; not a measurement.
{"formula": "GaP", "space_group": "F-43m", "property": "the elastic constants, and the bulk, shear and Young's moduli, in a hybrid", "method": {"name": "small strains in a hybrid, starting from the crystal as relaxed in HSEsol", "program": "dft", "run_in": "HSEsol", "as_run": ["The DFT code strained the relaxed crystal in HSEsol. Its stresses are corrected for a coarse k-mesh by runs of r²SCAN."], "in_general": "The crystal is strained slightly along each independent direction, in the hybrid that relaxed it and its own magnetic order. Each cell's atoms are relaxed on a coarse k-mesh, and r²SCAN's change of stress on a fine one corrects for that, except in a magnetic or correlated insulator, or where a strain nearly closes r²SCAN's gap. The moduli are Hill's means at 0 K. The DFT code relaxes the crystal and each strained cell's atoms, and gives the stresses. Our own scripts combine them and fit the constants."}, "notes": ["The DFT code strained the relaxed crystal in HSEsol. Its stresses are corrected for a coarse k-mesh by runs of r²SCAN."], "values": {"bulk_modulus_in_GPa": 93, "shear_modulus_in_GPa": 59, "Young's_modulus_in_GPa": 145}, "structure": {"cell": {"a": 5.424}, "sites": [["Ga", "4a", 0, 0, 0], ["P", "4c", 0.25, 0.25, 0.25]], "relaxed_in": "HSEsol", "starting_structure": "a measured one from the Crystallography Open Database"}, "notes_on_the_results": {"notes": ["Elastic constants in GPa (atoms relaxed under strains of about 1%): C₁₁ = 148, C₁₂ = 65.2, C₄₄ = 74.0.", "A polycrystal, by Hill's mean: bulk modulus 92.8 GPa, shear modulus 58.6 GPa, Young's modulus 145 GPa, Poisson's ratio 0.24.", "Held at the hybrid's lattice and not its own, and with its atoms relaxed, r²SCAN gives a bulk modulus of 93.8 GPa and a shear modulus of 58.7 GPa."]}, "run_times": {"this_calculation": ["r²SCAN relaxation in a fixed cell for the elastic constants, 3 runs (2 atoms, 432 k-points): from 3 s (1 step) to 12 s (3 steps) on 4 vCPUs (AMD EPYC), summing to 26 s.", "HSEsol relaxation in a fixed cell for the elastic constants, 2 runs (2 atoms, 5×5×5 k-mesh, 1 step): 8 to 9 s each on 16 vCPUs (AMD EPYC).", "r²SCAN single point for the elastic constants, 4 runs (2 atoms): from 2 s (5×5×5 k-mesh) to 3 s (432 k-points) on 4 vCPUs (AMD EPYC), summing to 10 s.", "Together these used 6.9 vCPU-minutes."]}}